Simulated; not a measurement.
{"formula": "ZnFeO3", "space_group": "P-1", "property": "Bader charges", "method": {"name": "r²SCAN+U (U = 2.5 eV on Fe), with Bader's analysis of the density", "program": "our DFT code", "known_error": "In our tests on over 100 crystals, our DFT code's and VASP's mean charges of an element differed by 0.01 e in the median, and by about 0.3 e at most, in perchlorates, where our DFT code's match a calculation with all the electrons."}, "notes": ["A Bader charge is not an oxidation state: in a salt it's usually smaller, and in an alloy it also counts how the atoms share the space.", "Our own script averages the atoms' charges, and gives any maximum of the density on a bond between two like atoms of a non-metal or metalloid to those atoms.", "The remaining notes are on the crystal's structure and ground state.", "In our tests on oxides, the gap in r²SCAN with a U missed measured ones by 0.5 eV on average, and was about as often too wide as too narrow.", "r²SCAN+U can choose the wrong magnetic order, or give one to a crystal that really has none."], "caution": "The crystal's structure or ground state is in some doubt; see the notes after the results.", "structure": {"cell": {"a": 4.947, "b": 5.004, "c": 5.323, "alpha": 62.48, "beta": 65.92, "gamma": 62.9}, "sites": [["Zn", "2i", 0.1352, 0.1344, 0.0901], ["Fe", "2i", 0.3463, 0.3406, 0.4625], ["O", "2i", 0.0814, 0.4452, 0.2506], ["O", "2i", 0.2653, 0.9627, 0.7319], ["O", "2i", 0.449, 0.7161, 0.2697]], "relaxed_in": "r²SCAN+U (U = 2.5 eV on Fe)", "starting_structure": "a calculated one from the Materials Project"}, "values": {"mean_charges_e": {"Zn": 1.41, "Fe": 1.96, "O": -1.12}, "mean_basin_volumes_Å3": {"Zn": 8.8, "Fe": 7.0, "O": 11.5}}, "ground_state": {"method": "r²SCAN+U", "program": "our DFT code", "energy_above_hull_meV_per_atom": 107, "magnetic_order": "antiferromagnetic", "kind_of_order_is_decided_in_this_method": false}, "notes_on_the_results": {"notes": ["The remaining notes are on the crystal's structure and ground state.", "The crystal's relaxation began in space group R-3 with 10 atoms in the primitive cell, and didn't keep that symmetry.", "The magnetic order is undecided, since the states that were compared may fill their orbitals differently.", "Against the structure on which the magnetic orders were first compared, the lowest one's relaxation strains the crystal by up to 4.7% and shifts atoms by up to 0.10 Å."]}, "run_times": {"this_property": ["Our DFT code, r²SCAN+U single point with Bader charges (20 atoms, 500 k-points, spin-polarised): 3.6 min on 16 vCPUs (AMD EPYC)."]}}